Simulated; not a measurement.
{"subject": "a clean grain boundary", "material": "Sn (β-tin)", "boundary": "(431) twin boundary", "method": "Plane-wave PAW DFT in our DFT code, at 0 K, without vibrations or spin–orbit coupling. The cell is a periodic bicrystal of 56 atoms, with two equivalent boundaries about 16 Å apart. r²SCAN relaxed its atoms (to 0.01 eV/Å, from a shaken start in place of the program's test for saddles) and its third vector, with the other two held at r²SCAN's bulk lattice. The boundary's energy is the bicrystal's excess over the perfect crystal, on the same k-points in the plane. The work of separation is the energy to part one boundary into two faces in the same repeat, so it has no plastic work and no larger reconstruction. The faces are as the cut leaves them, and may keep part of the boundary. r²SCAN relaxed the faces on a coarser mesh, and their energy is on the bicrystal's. The values in PBEsol and RPBE are single points on r²SCAN's structures, scaled evenly to each method's own bulk volume. The bicrystal's mesh has 66 k-points, a Gaussian smearing of 0.15 eV is extrapolated to none, and the smooth cutoff's middle is 450 eV in r²SCAN, 450 eV in PBEsol and 450 eV in RPBE. The search for lower electronic states was on for these energies.", "search": "Potentials only proposed the structures. 21,224 trials, many with annealing, varied the grains' slide and the boundary's number of atoms, in repeats of up to 2 coincidence cells. Most ran on the learned potential NEP89, and the learned potential PET-MAD ranked the best. The first two searches, which were independent, did not end on the same energy. r²SCAN relaxed 5 candidates, and this is the lowest that ended soundly, or the simplest within 0.003 J/m² plus 0.7% of it. The cut is the weakest that the potential found among 29 flat and wavy ones, with the two weakest compared in r²SCAN.", "lab_check": "This sort missed its lab check, of clean boundaries in metals. The median of three of our higher-energy boundaries stood for a polycrystal. The energies were measured hot, and ours are at 0 K. Works of separation are unchecked.", "our_tests": "These are of samples from all our crystals. Of 62 boundaries searched again, about three times as long and from other seeds, 4 fell by 3 to 5% in energy and no other by over 1%. In 30, grains 1.7 times as thick changed the energy by 1.3% on average (at most 6.5%), and the excess volume by 0.03 Å (10% of its mean). Relaxing 13 again, with no symmetry and the program's own tolerances and test for saddles, left 12 within 0.5%, while one grain of the other transformed. On six, VASP's r²SCAN was within 3% of our DFT code's in the work of separation, and in the energy within 4%, or 0.003 J/m² for a twin of 0.02.", "doubts": ["In our r²SCAN single points α-tin lies about 0.12 eV an atom below β-tin, and the simple hexagonal form only 0.006 above, so open or wide cores may be favoured.", "Some of these results are doubtful; see the notes after them."], "geometry": {"relation": "The upper grain is the lower one turned by 180° about the boundary's normal.", "disorientation_deg": 43, "lower_grain's_directions": {"x": "[1-1-1]"}, "r²SCAN_lattice_constants_A": [5.883, 5.883, 3.189], "in_series": ["twins by 180° about the boundary's normal"]}, "boundary_energy_J_m2": {"r²SCAN": 0.206, "PBEsol": 0.259, "RPBE": 0.152}, "work_of_separation_J_m2": {"r²SCAN": 0.88, "PBEsol": 1.04, "RPBE": 0.56}, "agreement": "The methods agree on the sign of the boundary's energy, and span 52% of r²SCAN's value. The methods agree on the sign of the work of separation, and span 55% of r²SCAN's value.", "r²SCAN_plain_faces": {"about": "r²SCAN relaxed the perfect crystal's slab, 14 Å thick or more and in its smallest repeat, at the flat cut on this plane that the potential found weakest. Where the grains' planes differ, it's the mean of their two slabs. The work to those faces is the work of that cleaving less the boundary's energy. ", "work_of_cleaving_the_perfect_crystal_J_m2": 1.06, "work_of_separation_to_those_faces_J_m2": 0.85}, "r²SCAN_form": {"about": "A bond joins atoms within 4.12 Å. An atom is disturbed if its nearest shells, of twelve or more atoms, lie, as a root mean square, over a tenth of the shortest bond from their places in either grain. A hole's radius is the distance from its middle to the nearest nucleus. Counts are for one boundary.", "excess_volume_A3_per_A2": 0.2, "repeat_in_coincidence_cells": 1, "repeat's_area_A2": 50.0, "the_boundary's_plane_is": "a glide plane", "disturbed_atoms_per_nm2": 28.0, "net_bonds_missing_per_nm2": 12.0, "bonds_cut_in_separation_per_nm2": 30.0, "shortest_distances_A": {"bicrystal": {"Sn–Sn": 2.93}, "bulk": {"Sn–Sn": 3.05}}, "roomiest_hole's_radius_A": {"bicrystal": 2.69, "bulk": 2.27}}, "r²SCAN_sites": {"about": "The 9 most disturbed of the boundary's unlike sites, and then the bulk's.", "columns": ["element", "height_over_the_boundary_A", "in_each_repeat", "bonds", "shortest_bond_A", "mean_bond_A", "voronoi_volume_A3", "bader_charge_e"], "rows": [["Sn", 0.04, 2, 9, 2.98, 3.38, 29.8, 0.01], ["Sn", 1.34, 2, 8, 2.93, 3.24, 29.3, -0.01], ["Sn", 1.46, 2, 8, 2.93, 3.29, 29.4, -0.01], ["Sn", 2.07, 2, 9, 2.98, 3.33, 27.9, -0.01], ["Sn", 2.46, 2, 10, 2.95, 3.35, 26.9, 0.01], ["Sn", 3.56, 2, 10, 2.99, 3.36, 27.3, 0.0], ["Sn", 3.22, 2, 10, 2.95, 3.39, 27.6, -0.02], ["Sn", 4.43, 2, 10, 3.01, 3.37, 27.4, 0.0], ["Sn", 4.62, 2, 10, 3.04, 3.37, 27.6, 0.02], ["Sn", "bulk", null, 10, 3.05, 3.37, 27.6, 0.0]]}, "r²SCAN_other_forms": [{"repeat_in_coincidence_cells": 1, "boundary_energy_J_m2": 0.227, "excess_volume_A3_per_A2": 0.28}, {"repeat_in_coincidence_cells": 1, "boundary_energy_J_m2": 0.255, "excess_volume_A3_per_A2": 0.29}], "r²SCAN_structure": {"about": "The relaxed bicrystal, in Cartesian Å. One boundary lies at z = 15.65, and the other at about 0.", "cell": [[4.455, 0.0, 0.0], [-0.461, 11.221, 0.0], [0.0, 0.0, 31.304]], "atoms": ["Sn 1.92 2.61 0.04", "Sn 0.61 5.76 1.34", "Sn 0.33 10.50 1.46", "Sn 4.09 2.86 2.07", "Sn 3.44 7.95 2.46", "Sn 2.95 0.24 3.22", "Sn 2.48 5.02 3.56", "Sn 1.26 8.59 4.43", "Sn 1.28 2.36 4.62", "Sn 0.21 5.86 5.50", "Sn -0.35 10.81 5.73", "Sn 3.50 3.08 6.60", "Sn 2.99 8.04 6.86", "Sn 2.35 0.35 7.68", "Sn 1.87 5.26 7.97", "Sn 0.77 8.80 8.80", "Sn 0.72 2.53 9.05", "Sn 4.11 6.02 9.92", "Sn 3.56 10.97 10.15", "Sn 2.95 3.25 11.03", "Sn 2.50 8.24 11.22", "Sn 1.74 0.59 12.10", "Sn 1.28 5.37 12.43", "Sn 0.32 8.88 13.19", "Sn 0.14 2.75 13.58", "Sn 3.44 6.33 14.19", "Sn 3.15 11.08 14.31", "Sn 2.31 3.00 15.61", "Sn 2.08 8.61 15.69", "Sn 3.38 5.47 16.99", "Sn 3.67 0.72 17.11", "Sn -0.09 8.36 17.72", "Sn 0.55 3.27 18.12", "Sn 1.05 10.98 18.87", "Sn 1.51 6.20 19.21", "Sn 2.73 2.63 20.08", "Sn 2.71 8.86 20.27", "Sn 3.79 5.36 21.16", "Sn 4.34 0.41 21.38", "Sn 0.49 8.14 22.25", "Sn 1.00 3.19 22.51", "Sn 1.64 10.87 23.33", "Sn 2.12 5.96 23.62", "Sn 3.22 2.42 24.45", "Sn 3.27 8.69 24.71", "Sn -0.12 5.20 25.57", "Sn 0.44 0.25 25.80", "Sn 1.05 7.97 26.68", "Sn 1.49 2.98 26.88", "Sn 2.25 10.63 27.75", "Sn 2.72 5.85 28.08", "Sn 3.67 2.34 28.84", "Sn 3.86 8.47 29.24", "Sn 0.56 4.89 29.84", "Sn 0.85 0.15 29.96", "Sn 1.69 8.22 31.26"]}, "notes_on_the_results": {"doubts": ["Few or none of the search's random starts led straight to this form, so a lower one may well exist.", "With all its atoms free, the cleaved cell's thin grains or its second boundary changed, and r²SCAN's work of separation was 0.92 J/m². So the half of it around that boundary was held, which can leave the work a few per cent high.", "So small an energy is sensitive to the k-points. "]}, "run_times": ["search for the boundary's low forms, on the learned potential NEP89 (in LAMMPS) and the learned potential PET-MAD, 6 runs: 732 to 1,066 s each on 16 vCPUs (AMD EPYC, Intel Xeon).", "r²SCAN relaxation of the bulk, in our DFT code (2 atoms): 117 s on 16 vCPUs (AMD EPYC).", "r²SCAN relaxation of one form of the boundary, with single points of it and of the perfect crystal, in our DFT code, 5 runs (52 to 110 atoms): 259 to 866 s each on 16 vCPUs (AMD EPYC, Intel Xeon).", "r²SCAN single points of the bicrystal and the perfect crystal, in our DFT code, 3 runs (52 to 56 atoms): 235 to 589 s each on 16 vCPUs (Intel Xeon).", "search for the weakest cut, on the learned potential PET-MAD, 2 runs (56 atoms): 50 to 85 s each on 16 vCPUs (AMD EPYC, Intel Xeon).", "r²SCAN relaxation and single point of the cleaved cell, in our DFT code, 5 runs (26 to 56 atoms): 216 to 937 s each on 16 vCPUs (AMD EPYC, Intel Xeon).", "PBEsol relaxation of the bulk, in our DFT code (2 atoms): 77 s on 16 vCPUs (AMD EPYC).", "PBEsol single points of the bicrystal and the perfect crystal, in our DFT code (56 atoms): 258 s on 16 vCPUs (Intel Xeon).", "PBEsol single point of the cleaved cell, in our DFT code (56 atoms): 345 s on 16 vCPUs (AMD EPYC).", "RPBE relaxation of the bulk, in our DFT code (2 atoms): 103 s on 16 vCPUs (AMD EPYC).", "RPBE single points of the bicrystal and the perfect crystal, in our DFT code (56 atoms): 141 s on 16 vCPUs (AMD EPYC).", "RPBE single point of the cleaved cell, in our DFT code (56 atoms): 566 s on 16 vCPUs (Intel Xeon).", "search for the perfect crystal's weakest flat cut, on the learned potential PET-MAD (26 atoms): 26 s on 8 vCPUs (AMD EPYC)."]}